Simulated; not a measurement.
{"formula": "FeRuRh3", "space_group": "P2_1/m", "property": "Bader charges", "method": {"name": "r²SCAN, with Bader's analysis of the density", "program": "our DFT code", "known_error": "In our tests on over 100 crystals, our DFT code's and VASP's mean charges of an element differed by 0.01 e in the median, and by about 0.3 e at most, in perchlorates, where our DFT code's match a calculation with all the electrons."}, "notes": ["A Bader charge is not an oxidation state: in a salt it's usually smaller, and in an alloy it also counts how the atoms share the space.", "Our own script averages the atoms' charges, and gives any maximum of the density on a bond between two like atoms of a non-metal or metalloid to those atoms.", "Electrons between the atoms, as in an electride, count as an atom's unless the density has a maximum there.", "The remaining notes are on the crystal's structure and ground state.", "r²SCAN puts the magnetic metals Cr, Fe and Co too low in energy beside many of their compounds, so one that has been made can seem unstable, most of all where that element is among its competing phases.", "r²SCAN can give a metal moments that are too large, or that the real one lacks, and can choose the wrong order."], "structure": {"cell": {"a": 5.944, "b": 3.777, "c": 5.994, "beta": 90.03}, "sites": [["Fe", "2e", 0.2517, 0.25, 0.2503], ["Ru", "2e", 0.8582, 0.25, 0.0524], ["Rh", "2e", 0.048, 0.25, 0.6536], ["Rh", "2e", 0.4529, 0.25, 0.8537], ["Rh", "2e", 0.6482, 0.25, 0.4474]], "relaxed_in": "r²SCAN", "starting_structure": "a calculated one from the Alexandria database"}, "values": {"mean_charges_e": {"Fe": 0.68, "Ru": 0.01, "Rh": -0.23}, "mean_basin_volumes_Å3": {"Fe": 10.0, "Ru": 14.0, "Rh": 14.4}}, "ground_state": {"method": "r²SCAN", "program": "our DFT code", "energy_above_hull_meV_per_atom": 77, "magnetic_order": "antiferromagnetic"}, "run_times": {"this_property": ["Our DFT code, r²SCAN single point with Bader charges (20 atoms, 330 k-points, spin-polarised): 1.9 min on 16 vCPUs (Intel Xeon)."]}}